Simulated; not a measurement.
{"material": "Fm-3m LaSb(100) on I4₁/amd Mo₂N(001)", "family": "joints between two conductors", "design": {"substrate": "Mo2N", "film": "LaSb", "fit": 1}, "method": "One abrupt interface between two stoichiometric slabs in vacuum, at 0 K, with the film strained to the substrate. Indices are on the axes of each space group's standard setting. Each crystal was relaxed beforehand in r²SCAN+rVV10 in VASP. The learned potential PET-MAD ranked its faces and endings, and with D3 chose the arrangement, and but for magnetic metals and some other magnets set the film's thinning and inner displacements and each slab's far face, which DFT holds as they are. r²SCAN+rVV10 in our DFT code (PAW, 480 eV, dipole correction) relaxed up to 6 Å on each side of the interface, and the same atoms of each slab alone, for up to three pairs of endings. The values are those of the pair with the highest work of separation less the cost of its two cuts, which is the potential's less what the bare slabs gain in DFT.", "check_against_measurements": {"summary": "The works were compared with published values for 30 pairs. The 6 pairs of solid elements, whose values rest on estimated surface energies, were 0.27 J/m² off (root mean square), but the 24 of a metal on a carbide, nitride or boride, mostly measured as liquid drops and then raised by 28% (the median by which the solid metals' calculated surface energies exceed their liquids' measured surface tensions), were 1.3 J/m² too high on average, and their differences hardly beat predicting none (1.15 against 1.26 J/m²). The work functions of 41 faces, nearly all of elements, were 0.31 eV off, and 0.11 eV too low on average. Works between other compounds, and the distance, are unchecked. About a fifth of the library was added after this comparison: most of its magnets, ordered alloys and semimetals, every crystal of over 24 atoms, and those with Pr, Nd or a noble gas.", "properties": {"work of separation": {"bar": "missed, with an error in a change of 1.18 J/m², against a bar of 0.45 and 1.44 for predicting no change", "least_change_taken_as_resolved": "1.45 J/m²"}, "contact potential": {"bar": "missed, with an error in a change of 0.41 eV, against a bar of 0.30 and 0.82 for predicting no change", "least_change_taken_as_resolved": "0.45 eV"}}}, "warnings": ["Nothing tests how far the two crystals would react in time, or whether this interface could be grown. Other faces, endings or oxygen contents can give very different values."], "caution": "Some of these results are doubtful; see the notes after them.", "substrate": {"formula": "Mo2N", "space_group": "I4_1/amd", "lattice_lengths_A": [4.255, 4.255, 7.913], "face": "(001)", "cells_in_the_ending": 1, "outer_planes_before_relaxing": "Mo₂N, Mo₂N at 2.1 Å", "on_the_relaxed_bare_face": "each element's outermost atom lies at a depth of 0.0 Å for N and 0.3 Å for Mo", "bare_work_function_eV": 3.76}, "film": {"formula": "LaSb", "space_group": "Fm-3m", "lattice_lengths_A": [6.539, 6.539, 6.539], "face": "(100)", "cells_in_the_ending": 1, "outer_planes_before_relaxing": "LaSb, LaSb at 3.3 Å", "on_the_relaxed_bare_face": "each element's outermost atom lies at a depth of 0.0 Å for Sb and 0.1 Å for La", "note": "The lattice lengths are the unstrained crystal's, and the bare levels the strained film's.", "bare_work_function_eV": 3.97}, "fit": "4 cells of LaSb(100) on 5 of Mo₂N(001), with [01-1] along [120], in 90.5 Å² and 122 atoms; the film is strained by +2.9% and +2.9% in the plane and −0.6% along its normal", "values": {"work_of_separation_J_per_m2": 1.79, "shortest_distance_across_A": 2.46, "contact_potential_eV": 0.21}, "standard_errors": {"contact_potential_eV": 0.14}, "definitions": {"work_of_separation_J_per_m2": "The energy to part the interface into two relaxed slabs, with the film still strained.", "shortest_distance_across_A": "The shortest distance between an atom of the substrate and one of the film.", "contact_potential_eV": "The film's work function less the substrate's, on the bare faces that join.", "standard_errors": "Rough allowances for tied endings, a field in a slab, charge in r²SCAN's bands or a semimetal's gap on the k-mesh. They aren't statistical, and leave out the method's own error."}, "search": ["the learned potential PET-MAD, with D3's dispersion, relaxed 32 placings, and has a work of separation of 1.76 J/m² for this one", "Mo₂N ends, before relaxing and in one cell of its face, in Mo₂N, Mo₂N at 2.1 Å", "LaSb ends, before relaxing and in one cell of its face, in LaSb, LaSb at 3.3 Å"], "other_endings": [], "bonding": "shortest distance across 2.46 Å (La–N, the film's atom first); contacts within 1.17 times their covalent radii and 0.7 Å of both atoms' shortest: La–N 1.1 per nm² at 2.46 Å, La–Mo 6.6 per nm² at 2.93–3.51 Å, Sb–Mo 8.8 per nm² at 2.94–3.00 Å", "structure": {"cell_A": [[4.255, 8.51, 0.0], [-8.51, 4.255, 0.0], [0.0, 0.0, 35.84]], "symbols": "Mo N Mo Mo N Mo Mo N Mo Mo N Mo Mo N Mo Mo N Mo Mo N Mo Mo N Mo Mo N Mo Mo N Mo Mo N Mo Mo N Mo Mo N Mo Mo N Mo Mo N Mo Mo N Mo Mo N Mo Mo N Mo Mo N Mo Mo N Mo Mo N Mo Mo N Mo Mo N Mo Mo N Mo Mo N Mo Mo N Mo Mo N Mo Mo N Mo Mo N Mo Mo N Mo La Sb La Sb La Sb La Sb La Sb La Sb La Sb La Sb La Sb La Sb La Sb La Sb La Sb La Sb La Sb La Sb", "substrate_atoms": 90, "positions_from_the_learned_potential_A": [[-2.15, 6.51, 6.96], [-4.28, 6.31, 6.67], [-0.01, 8.48, 7.01], [-2.15, 4.26, 8.72], [-2.17, 6.36, 8.96], [-0.03, 6.33, 8.84], [-4.29, 4.28, 10.76], [-2.18, 4.26, 10.84], [-2.11, 6.39, 11.03], [-4.28, 6.38, 12.63], [-4.17, 4.25, 12.85], [-2.08, 8.53, 12.93], [-2.12, 6.39, 14.82], [-4.21, 6.41, 14.68], [0.03, 8.54, 14.96], [-2.1, 4.33, 16.8], [-2.01, 6.46, 16.93], [0.03, 6.39, 16.61], [-2.15, 10.77, 6.96], [-4.28, 10.56, 6.67], [-4.27, 4.22, 7.01], [-2.15, 8.52, 8.72], [-2.17, 10.62, 8.96], [-0.03, 10.59, 8.84], [-4.29, 8.53, 10.76], [-2.18, 8.51, 10.84], [-2.11, 10.64, 11.03], [-4.26, 10.64, 12.63], [-4.18, 8.51, 12.87], [-6.31, 4.25, 12.89], [-2.08, 10.58, 14.79], [-4.19, 10.62, 14.69], [-4.11, 4.26, 14.97], [-1.98, 8.58, 16.75], [-2.18, 10.72, 16.88], [-4.31, 2.15, 16.79], [-6.41, 6.51, 6.96], [-0.03, 2.05, 6.67], [-4.27, 8.48, 7.01], [-6.41, 4.26, 8.72], [-6.42, 6.36, 8.96], [-4.28, 6.33, 8.84], [-0.03, 0.02, 10.76], [-6.43, 4.26, 10.84], [-6.37, 6.39, 11.03], [0.0, 2.13, 12.64], [-8.43, 4.26, 12.85], [-6.32, 8.49, 12.92], [-6.33, 6.45, 14.77], [0.02, 2.11, 14.71], [-4.21, 8.51, 15.02], [-6.32, 4.26, 16.5], [-6.27, 6.31, 16.86], [-4.12, 6.29, 16.77], [2.1, 6.51, 6.96], [-0.03, 6.31, 6.67], [-4.27, 12.73, 7.01], [2.1, 4.26, 8.72], [2.09, 6.36, 8.96], [-4.28, 10.59, 8.84], [-0.03, 4.28, 10.76], [2.08, 4.26, 10.84], [2.14, 6.39, 11.03], [-0.02, 6.38, 12.63], [0.07, 4.25, 12.85], [2.19, 8.5, 12.9], [2.21, 6.38, 14.83], [0.06, 6.38, 14.67], [4.21, 8.51, 14.97], [2.07, 4.18, 16.75], [2.08, 6.31, 16.94], [-4.32, 10.74, 16.77], [-2.15, 2.26, 6.96], [-0.03, 10.56, 6.67], [-0.01, 4.22, 7.01], [2.1, 8.52, 8.72], [-2.17, 2.11, 8.96], [-0.03, 2.08, 8.84], [-0.03, 8.53, 10.76], [2.08, 8.51, 10.84], [-2.11, 2.13, 11.03], [-0.03, 10.64, 12.65], [0.08, 8.52, 12.84], [-2.06, 4.27, 12.9], [-2.07, 2.12, 15.0], [-4.16, 2.14, 14.72], [0.07, 4.22, 14.97], [2.19, 8.43, 16.8], [-2.1, 2.13, 17.08], [0.09, 2.12, 16.79], [3.23, 7.43, 29.0], [0.04, 6.36, 29.17], [0.05, 6.36, 25.93], [3.22, 7.43, 25.88], [3.25, 7.44, 22.66], [0.03, 6.37, 22.7], [0.05, 6.37, 19.58], [3.3, 7.52, 19.39], [1.11, 3.17, 29.0], [-2.09, 2.11, 29.17], [-2.08, 2.11, 25.93], [1.1, 3.17, 25.88], [1.1, 3.18, 22.65], [-2.1, 2.12, 22.74], [-2.09, 2.13, 19.55], [1.02, 3.27, 19.35], [-1.02, 9.55, 29.0], [-4.22, 8.49, 29.17], [-4.21, 8.49, 25.93], [-1.03, 9.55, 25.88], [-1.03, 9.56, 22.65], [-4.22, 8.5, 22.65], [-4.22, 8.5, 19.42], [-0.95, 9.46, 19.35], [-3.15, 5.3, 29.0], [-6.34, 4.23, 29.17], [-6.34, 4.23, 25.93], [-3.16, 5.3, 25.88], [-3.17, 5.3, 22.66], [-6.35, 4.24, 22.66], [-6.34, 4.21, 19.47], [-3.24, 5.24, 19.38]], "relaxed_positions_A": [[-2.15, 6.51, 6.96], [-4.28, 6.31, 6.67], [-0.01, 8.48, 7.01], [-2.15, 4.26, 8.72], [-2.17, 6.36, 8.96], [-0.03, 6.33, 8.84], [-4.29, 4.28, 10.76], [-2.18, 4.26, 10.84], [-2.11, 6.39, 11.03], [-4.28, 6.39, 12.65], [-4.23, 4.26, 12.88], [-2.12, 8.5, 12.93], [-2.14, 6.4, 14.83], [-4.26, 6.4, 14.71], [0.01, 8.54, 15.0], [-2.12, 4.31, 16.81], [-2.04, 6.45, 16.91], [0.03, 6.39, 16.67], [-2.15, 10.77, 6.96], [-4.28, 10.56, 6.67], [-4.27, 4.22, 7.01], [-2.15, 8.52, 8.72], [-2.17, 10.62, 8.96], [-0.03, 10.59, 8.84], [-4.29, 8.53, 10.76], [-2.18, 8.51, 10.84], [-2.11, 10.64, 11.03], [-4.25, 10.64, 12.65], [-4.24, 8.51, 12.9], [-6.36, 4.25, 12.93], [-2.13, 10.6, 14.81], [-4.24, 10.62, 14.71], [-4.16, 4.25, 15.01], [-2.06, 8.55, 16.77], [-2.17, 10.7, 16.87], [-4.33, 2.11, 16.84], [-6.41, 6.51, 6.96], [-0.03, 2.05, 6.67], [-4.27, 8.48, 7.01], [-6.41, 4.26, 8.72], [-6.42, 6.36, 8.96], [-4.28, 6.33, 8.84], [-0.03, 0.02, 10.76], [-6.43, 4.26, 10.84], [-6.37, 6.39, 11.03], [-0.01, 2.13, 12.67], [-8.5, 4.26, 12.88], [-6.36, 8.52, 12.93], [-6.37, 6.43, 14.8], [-0.03, 2.13, 14.74], [-4.22, 8.51, 15.06], [-6.35, 4.26, 16.57], [-6.27, 6.33, 16.86], [-4.16, 6.31, 16.81], [2.1, 6.51, 6.96], [-0.03, 6.31, 6.67], [-4.27, 12.73, 7.01], [2.1, 4.26, 8.72], [2.09, 6.36, 8.96], [-4.28, 10.59, 8.84], [-0.03, 4.28, 10.76], [2.08, 4.26, 10.84], [2.14, 6.39, 11.03], [-0.01, 6.38, 12.63], [0.01, 4.26, 12.87], [2.14, 8.5, 12.93], [2.16, 6.38, 14.81], [0.01, 6.38, 14.68], [4.23, 8.52, 15.01], [2.12, 4.23, 16.76], [2.11, 6.32, 16.89], [-4.27, 10.72, 16.81], [-2.15, 2.26, 6.96], [-0.03, 10.56, 6.67], [-0.01, 4.22, 7.01], [2.1, 8.52, 8.72], [-2.17, 2.11, 8.96], [-0.03, 2.08, 8.84], [-0.03, 8.53, 10.76], [2.08, 8.51, 10.84], [-2.11, 2.13, 11.03], [-0.01, 10.64, 12.67], [0.02, 8.52, 12.87], [-2.11, 4.26, 12.93], [-2.12, 2.13, 15.01], [-4.21, 2.14, 14.75], [0.05, 4.23, 15.0], [2.18, 8.45, 16.81], [-2.09, 2.13, 17.08], [0.15, 2.14, 16.84], [3.23, 7.44, 29.06], [0.03, 6.37, 29.23], [0.04, 6.37, 25.98], [3.22, 7.44, 25.93], [3.24, 7.44, 22.7], [0.04, 6.37, 22.75], [0.03, 6.37, 19.6], [3.26, 7.5, 19.41], [1.1, 3.18, 29.06], [-2.09, 2.12, 29.23], [-2.09, 2.12, 25.98], [1.09, 3.18, 25.93], [1.09, 3.19, 22.7], [-2.09, 2.12, 22.77], [-2.09, 2.12, 19.54], [1.07, 3.25, 19.4], [-1.03, 9.57, 29.06], [-4.22, 8.5, 29.23], [-4.21, 8.5, 25.98], [-1.04, 9.57, 25.93], [-1.02, 9.56, 22.7], [-4.22, 8.5, 22.73], [-4.22, 8.51, 19.52], [-1.0, 9.5, 19.4], [-3.15, 5.31, 29.06], [-6.35, 4.24, 29.23], [-6.34, 4.25, 25.98], [-3.16, 5.31, 25.93], [-3.17, 5.3, 22.7], [-6.35, 4.25, 22.72], [-6.35, 4.23, 19.51], [-3.2, 5.25, 19.42]], "largest_force_eV_per_A": 0.056}, "notes_on_the_results": {"warnings": ["LaSb has few states at its Fermi level, which its faces, strain or doping can therefore move, and it's calculated without spin–orbit coupling. On this k-mesh its slab shows a gap of 0.27 eV, within which that level is unsure, and the standard errors allow half of it."]}, "run_times": ["structure search with the learned potential PET-MAD and D3 (122 atoms): 114 s on 16 vCPUs (AMD EPYC).", "r²SCAN+rVV10 relaxation of a slab in our DFT code, 3 runs (32 to 122 atoms): 52 to 545 s each on 16 vCPUs (AMD EPYC, Intel Xeon).", "r²SCAN+rVV10 single point of a slab in our DFT code (122 atoms): 411 s on 60 vCPUs (Intel Xeon).", "r²SCAN+rVV10 single point of a slab in our DFT code, 2 runs (32 to 90 atoms): 119 to 304 s each on 16 vCPUs (Intel Xeon)."]}